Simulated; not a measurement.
{"material": "amorphous Al₀.₇Zr₀.₃O₁.₆₅ on GaN", "family": "amorphous insulators on GaN and silicon carbide", "design": {"channel": "GaN", "host": "Al", "guest": "Zr", "share": 0.3, "nitrogen": 0}, "what": "one cell of amorphous Al₀.₇Zr₀.₃O₁.₆₅", "formula": "Al30Zr13O71", "method": "Quenched from the melt with the learned potential PET-MAD, which also gave the vibrations, and relaxed with its cell in r²SCAN (our DFT code). The gap with vibrations is from one snapshot, so its difference from the gap at rest is noisy. A gap is at Γ. It passes over one filled level for every 20 anions, and up to as many empty ones that are spread over fewer than ten atoms. The optical permittivity is from r²SCAN in VASP.", "check_against_measurements": {"summary": "Barriers for holes were compared with 18 photoemission values from three groups, mostly of simple oxides on GaN. A change of insulator within one group's values was 0.63 eV off, against 1.03 eV for predicting no change, but among the metal oxides alone it was hardly better than predicting no change. Barriers for electrons failed the same check (1.6 eV off, no better than no change), and oxynitrides, the interface's own dipole and the other properties are unchecked.", "properties": {"barrier for holes": {"bar": "missed, with an error in a change of 0.63 eV, where 0.5 was allowed and predicting no change gives 1.03", "least_change_taken_as_resolved": "0.65 eV"}}, "failed": {"barrier for electrons": "an error in a change of 1.63 eV, against a bar of 0.50 and 1.60 for predicting no change"}}, "caveats": ["The hybrid's gaps of these glasses can miss those of real films by about 2 eV either way. Silica's is 9.9 eV against a measured 8.9 (Afanas'ev and Stesmans, 2000), and MgO's barriers on GaN are 2.3 eV for holes and 0.1 for electrons, against a measured 1.2 and 2.8 (Supardan and colleagues, 2019)."], "caution": "Some of these results are doubtful; see the notes after them.", "quench_ps": 14.1, "partly_crystallised": false, "density_g_cm3": 3.797, "optical_permittivity_zz": 3.287, "gap_ev": {"r2scan": 4.538, "hse06": 5.652, "dielectric_dependent_pbe0": 6.954, "dielectric_dependent_pbe0_with_vibrations": 6.768}, "cations": {"Al": {"anions_around": 4.5, "median_bond_angstrom": 1.799}, "Zr": {"anions_around": 6.385, "median_bond_angstrom": 2.13}}, "largest_force_left_ev_angstrom": 0.046, "structure_from_learned_potential": {"lattice_angstrom": [[11.103, 0.0, 0.0], [0.0, 11.103, 0.0], [0.0, 0.0, 11.103]], "sites_fractional": [["O", 0.1021, 0.5062, 0.0481], ["O", 0.1545, 0.241, 0.4191], ["O", 0.7293, 0.9922, 0.2202], ["Al", 0.4847, 0.4921, 0.502], ["O", 0.9884, 0.9961, 0.821], ["Zr", 0.5006, 0.1897, 0.0454], ["Al", 0.4172, 0.941, 0.0093], ["O", 0.9893, 0.8179, 0.4208], ["Zr", 0.5423, 0.1761, 0.5598], ["Zr", 0.1346, 0.1952, 0.6055], ["O", 0.7595, 0.6988, 0.9426], ["O", 0.5087, 0.8351, 0.5537], ["O", 0.0975, 0.3966, 0.5949], ["O", 0.638, 0.0397, 0.4412], ["O", 0.7513, 0.5392, 0.6438], ["Zr", 0.3461, 0.7827, 0.2478], ["Al", 0.6998, 0.1274, 0.3145], ["Zr", 0.862, 0.0707, 0.7185], ["O", 0.1607, 0.0197, 0.4926], ["Al", 0.2744, 0.7566, 0.8266], ["O", 0.8831, 0.7827, 0.7355], ["Al", 0.1004, 0.7132, 0.458], ["Al", 0.9471, 0.5356, 0.2806], ["Al", 0.4475, 0.5421, 0.9073], ["O", 0.0598, 0.5787, 0.3893], ["O", 0.2784, 0.2781, 0.6765], ["O", 0.7552, 0.788, 0.5196], ["O", 0.5919, 0.1781, 0.203], ["Al", 0.6733, 0.6617, 0.5865], ["O", 0.4248, 0.6899, 0.857], ["O", 0.6486, 0.2703, 0.4007], ["O", 0.3642, 0.9405, 0.3451], ["Al", 0.6334, 0.8672, 0.1894], ["O", 0.8745, 0.1745, 0.8863], ["O", 0.4457, 0.6391, 0.2418], ["O", 0.6395, 0.2249, 0.928], ["Zr", 0.233, 0.4645, 0.7046], ["O", 0.9647, 0.0349, 0.3126], ["Al", 0.8666, 0.7441, 0.0615], ["O", 0.5451, 0.3634, 0.5957], ["O", 0.756, 0.3469, 0.75], ["Al", 0.7503, 0.8039, 0.8173], ["O", 0.5898, 0.8073, 0.3277], ["O", 0.3575, 0.4316, 0.8356], ["O", 0.8353, 0.2222, 0.2978], ["Zr", 0.2365, 0.3905, 0.9927], ["Al", 0.4069, 0.4873, 0.1956], ["Al", 0.1519, 0.9684, 0.849], ["Al", 0.7796, 0.2981, 0.8987], ["O", 0.9081, 0.902, 0.0579], ["O", 0.1231, 0.0446, 0.9866], ["O", 0.2653, 0.4605, 0.2627], ["Al", 0.9083, 0.8072, 0.5764], ["O", 0.5988, 0.4978, 0.8658], ["Al", 0.5206, 0.2958, 0.2923], ["Al", 0.3323, 0.1747, 0.7848], ["O", 0.5308, 0.0273, 0.9463], ["O", 0.3841, 0.0682, 0.5435], ["O", 0.421, 0.2266, 0.392], ["O", 0.1946, 0.6166, 0.7942], ["O", 0.3052, 0.8976, 0.9102], ["O", 0.9954, 0.6795, 0.9552], ["O", 0.4342, 0.3287, 0.1478], ["O", 0.6066, 0.598, 0.4541], ["Al", 0.0273, 0.7008, 0.7718], ["Al", 0.9616, 0.0585, 0.9663], ["O", 0.487, 0.8529, 0.1204], ["O", 0.6234, 0.5334, 0.1064], ["O", 0.2113, 0.0755, 0.7442], ["O", 0.6358, 0.7493, 0.7257], ["O", 0.4803, 0.1429, 0.7442], ["Zr", 0.3363, 0.8929, 0.5323], ["O", 0.1472, 0.2671, 0.0957], ["Al", 0.0924, 0.6589, 0.0863], ["O", 0.9637, 0.2148, 0.6554], ["Zr", 0.6361, 0.617, 0.2707], ["O", 0.3652, 0.5232, 0.0423], ["O", 0.7372, 0.7488, 0.1664], ["Zr", 0.292, 0.1065, 0.3665], ["O", 0.5107, 0.5786, 0.6477], ["O", 0.9287, 0.127, 0.1068], ["O", 0.3238, 0.2133, 0.9422], ["Zr", 0.1737, 0.4309, 0.4041], ["O", 0.9653, 0.5462, 0.7692], ["Al", 0.9976, 0.5003, 0.92], ["O", 0.7303, 0.9642, 0.8262], ["O", 0.6857, 0.1238, 0.6715], ["Al", 0.7081, 0.5469, 0.9744], ["O", 0.368, 0.0624, 0.1059], ["Al", 0.481, 0.7265, 0.7058], ["O", 0.8762, 0.3921, 0.4881], ["O", 0.1283, 0.8206, 0.808], ["O", 0.5068, 0.4492, 0.3302], ["O", 0.2097, 0.7465, 0.142], ["O", 0.0438, 0.7098, 0.605], ["Al", 0.8829, 0.9944, 0.1839], ["Al", 0.6309, 0.4512, 0.7085], ["Al", 0.6316, 0.8796, 0.4616], ["Al", 0.2233, 0.1264, 0.0743], ["O", 0.2488, 0.7589, 0.422], ["Al", 0.6145, 0.0858, 0.8206], ["O", 0.115, 0.3905, 0.8549], ["O", 0.923, 0.9737, 0.5724], ["Zr", 0.0229, 0.2139, 0.2381], ["O", 0.8385, 0.4407, 0.9626], ["O", 0.9573, 0.6562, 0.1752], ["O", 0.3163, 0.486, 0.5223], ["Zr", 0.903, 0.4139, 0.6545], ["Al", 0.0161, 0.9701, 0.4417], ["O", 0.0162, 0.3912, 0.275], ["O", 0.7905, 0.5001, 0.2965], ["Al", 0.785, 0.3543, 0.3714], ["O", 0.3342, 0.7908, 0.6809], ["O", 0.176, 0.0966, 0.2296]]}, "structure_after_r2scan": {"lattice_angstrom": [[10.844, -0.084, -0.078], [-0.084, 11.245, -0.079], [-0.078, -0.079, 11.234]], "sites_fractional": [["O", 0.1022, 0.5093, 0.047], ["O", 0.1446, 0.2427, 0.4178], ["O", 0.7278, 0.9914, 0.2214], ["Al", 0.4822, 0.488, 0.5017], ["O", 0.9798, 0.9886, 0.8263], ["Zr", 0.5034, 0.1899, 0.048], ["Al", 0.4159, 0.9414, 0.0115], ["O", 0.9961, 0.8232, 0.4205], ["Zr", 0.5454, 0.1751, 0.56], ["Zr", 0.1357, 0.1982, 0.6044], ["O", 0.7579, 0.7003, 0.9384], ["O", 0.5176, 0.8623, 0.5455], ["O", 0.1034, 0.3994, 0.6002], ["O", 0.6503, 0.0444, 0.4404], ["O", 0.745, 0.5344, 0.6363], ["Zr", 0.3507, 0.7825, 0.2558], ["Al", 0.7035, 0.1291, 0.3145], ["Zr", 0.8627, 0.0702, 0.7182], ["O", 0.1592, 0.028, 0.4935], ["Al", 0.2752, 0.7587, 0.8223], ["O", 0.8816, 0.7789, 0.7275], ["Al", 0.1038, 0.7146, 0.4544], ["Al", 0.945, 0.5382, 0.273], ["Al", 0.448, 0.5382, 0.9237], ["O", 0.0578, 0.5836, 0.3822], ["O", 0.2816, 0.2792, 0.6826], ["O", 0.7608, 0.788, 0.5109], ["O", 0.5947, 0.1788, 0.2046], ["Al", 0.685, 0.6646, 0.58], ["O", 0.423, 0.6832, 0.8708], ["O", 0.6536, 0.2714, 0.4017], ["O", 0.361, 0.943, 0.3479], ["Al", 0.6326, 0.8657, 0.1884], ["O", 0.877, 0.1764, 0.8838], ["O", 0.4434, 0.6336, 0.2441], ["O", 0.6409, 0.2245, 0.9286], ["Zr", 0.2531, 0.4671, 0.6993], ["O", 0.9643, 0.0368, 0.3117], ["Al", 0.8654, 0.7461, 0.0595], ["O", 0.545, 0.3591, 0.5928], ["O", 0.7557, 0.3508, 0.7518], ["Al", 0.75, 0.8017, 0.812], ["O", 0.5883, 0.8075, 0.3254], ["O", 0.3561, 0.4303, 0.8463], ["O", 0.8385, 0.2248, 0.2959], ["Zr", 0.2287, 0.3879, 0.9887], ["Al", 0.4001, 0.4804, 0.2031], ["Al", 0.1485, 0.9663, 0.8468], ["Al", 0.7817, 0.2998, 0.897], ["O", 0.907, 0.9002, 0.0596], ["O", 0.1239, 0.0443, 0.9839], ["O", 0.2599, 0.4511, 0.2713], ["Al", 0.9149, 0.81, 0.5734], ["O", 0.5985, 0.4987, 0.8673], ["Al", 0.5222, 0.2945, 0.2944], ["Al", 0.3311, 0.1743, 0.7883], ["O", 0.5329, 0.0269, 0.9494], ["O", 0.3835, 0.0742, 0.5453], ["O", 0.4228, 0.2238, 0.3921], ["O", 0.1961, 0.6175, 0.7819], ["O", 0.3017, 0.8947, 0.9115], ["O", 0.0009, 0.6831, 0.953], ["O", 0.4354, 0.3264, 0.1523], ["O", 0.5903, 0.6083, 0.4628], ["Al", 0.0296, 0.6978, 0.7613], ["Al", 0.96, 0.0617, 0.9659], ["O", 0.4828, 0.8528, 0.1216], ["O", 0.6253, 0.5384, 0.1052], ["O", 0.206, 0.077, 0.7456], ["O", 0.6343, 0.7386, 0.7161], ["O", 0.4795, 0.1399, 0.746], ["Zr", 0.3468, 0.8957, 0.539], ["O", 0.1405, 0.2661, 0.0911], ["Al", 0.094, 0.6596, 0.0854], ["O", 0.9637, 0.2152, 0.6561], ["Zr", 0.6334, 0.6178, 0.2718], ["O", 0.3604, 0.5166, 0.0518], ["O", 0.7352, 0.7483, 0.1653], ["Zr", 0.2891, 0.1049, 0.369], ["O", 0.4839, 0.5551, 0.6625], ["O", 0.9249, 0.1242, 0.106], ["O", 0.3224, 0.2132, 0.9441], ["Zr", 0.1608, 0.4301, 0.4071], ["O", 0.9586, 0.55, 0.7684], ["Al", 0.9979, 0.5064, 0.9166], ["O", 0.7244, 0.9584, 0.818], ["O", 0.6884, 0.1263, 0.6764], ["Al", 0.7107, 0.5484, 0.9744], ["O", 0.3696, 0.0637, 0.1038], ["Al", 0.48, 0.6997, 0.7241], ["O", 0.8869, 0.3924, 0.4885], ["O", 0.1296, 0.823, 0.7892], ["O", 0.5096, 0.4473, 0.3331], ["O", 0.2103, 0.7469, 0.151], ["O", 0.0417, 0.7048, 0.5968], ["Al", 0.8836, 0.9933, 0.1822], ["Al", 0.6255, 0.4499, 0.7098], ["Al", 0.6408, 0.8865, 0.4537], ["Al", 0.2238, 0.1299, 0.073], ["O", 0.2576, 0.7579, 0.4284], ["Al", 0.6129, 0.0834, 0.8225], ["O", 0.107, 0.3945, 0.8531], ["O", 0.9247, 0.974, 0.5727], ["Zr", 0.0233, 0.2165, 0.2361], ["O", 0.8396, 0.4435, 0.9628], ["O", 0.9535, 0.6545, 0.1687], ["O", 0.3138, 0.4812, 0.5158], ["Zr", 0.9056, 0.4134, 0.6556], ["Al", 0.0146, 0.9748, 0.4405], ["O", 0.0078, 0.3937, 0.2702], ["O", 0.7871, 0.503, 0.3037], ["Al", 0.792, 0.3559, 0.3714], ["O", 0.3536, 0.7884, 0.6855], ["O", 0.1782, 0.1027, 0.2263]]}, "notes_on_the_results": {"known_limit": "Against 12 measured cases on GaN and SiC, ten of this method's conduction edges were within about 0.8 eV, as often high as low. MgO's was about 3 eV too low, and that of an oxide of Al and Ti 1.5 eV too high. So a change in the barrier for electrons between insulators was no better than predicting none. "}, "run_times": ["r²SCAN and HSE06 on the channel's crystal in our DFT code (4 atoms): 11 s on 16 vCPUs (Intel Xeon).", "melt, quench and vibrations of the glass with PET-MAD, 6 runs (114 atoms): 2,028 to 2,134 s each on 4 vCPUs (AMD EPYC).", "r²SCAN relaxation of the glass in our DFT code, 6 runs (114 atoms): 77 to 222 s each on 16 vCPUs (AMD EPYC, Intel Xeon).", "levels of the glass in our DFT code, once with HSE06 and twice with dielectric-dependent PBE0, 6 runs (114 atoms): 200 to 488 s each on 16 vCPUs (AMD EPYC, Intel Xeon).", "melt and quench of the insulator on the channel with PET-MAD, 10 runs (299 atoms): 721 to 2,574 s each on 16 vCPUs (AMD EPYC, Intel Xeon).", "r²SCAN relaxation of the stack in our DFT code, 10 runs (389 atoms): 317 to 561 s each on 16 vCPUs (AMD EPYC, Intel Xeon)."]}